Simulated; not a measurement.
{"formula": "SrTe2F10", "space_group": "C2/c", "property": "phonon spectrum", "method": {"name": "harmonic phonons by finite displacements in r²SCAN+rVV10", "program": "The DFT code for the forces and phonopy 4.13 for the interpolation, with our own scripts for the force constants and sums", "known_error": "In our tests of r²SCAN on insulators without moments, the highest optical frequency at Γ, without any longitudinal shift, was typically 1.3% from the measured one (91 crystals) and the entropy at 298 K 1.2% (62), with nine in ten within about 6 and 4%, but one soft polar mode was 30% too low."}, "notes": ["The force constants are from frozen waves at 6 distinct wavevectors, on a superlattice that is at least 9 Å across.", "The LO–TO splitting is from Born charges and ε∞ found by perturbation theory with r²SCAN.", "The optical frequencies at Γ are without the shift of the longitudinal modes.", "The sums over the modes are given whether or not the crystal survives to each temperature, and leave out anharmonicity and thermal expansion.", "An instability between the calculated wavevectors could be missed, as could a weak one to a uniform strain.", "The Debye temperature is that of a Debye spectrum with the same mean frequency, and can lie far from the usual one, which rests on the sound waves.", "The dispersion's lines are in the reciprocal axes of the conventional cell, and run from Γ up to the wave that doubles the primitive cell. A point with * is interpolated, which is least sure for the lowest branches, and can make a real mode imaginary. At ζ = 0 the longitudinal modes have their shift for that direction. On a superlattice under 10 Å across, a low mode with * can be off by half or more, as one was in our test of HfVGe. Here the interpolation may well make the lowest modes too soft.", "Wavevectors q are in the reciprocal axes of the conventional cell.", "The values leave out spin–orbit coupling.", "The remaining notes are on the crystal's structure and ground state.", "The gap of a halide in r²SCAN+rVV10 is typically 25 to 35% too narrow, by our tests."], "caution": "Some of these results are doubtful; see the notes after them.", "values": {"has_imaginary_modes": false, "highest_frequency_cm-1": 634, "optical_frequencies_at_gamma_cm-1": [43, 44, 56, 61, 66, 67, 71, 75, 78, 90, 95, 97, 100, 105, 105, 109, 112, 114, 115, 132, 134, 138, 138, 138, 141, 156, 170, 173, 180, 184, 185, 188, 206, 216, 222, 227, 231, 235, 237, 240, 250, 259, 267, 276, 279, 280, 289, 337, 340, 344, 348, 348, 360, 362, 367, 394, 400, 425, 428, 435, 444, 462, 488, 495, 497, 498, 507, 510, 520, 534, 552, 588, 595, 615, 621], "highest_longitudinal_frequency_at_gamma_cm-1": 634, "frequencies_at_zone_boundary_cm-1": {"q = (1, 0, 1/2)": [31, 31, 37, 37, 51, 51, 61, 61, 68, 68, 72, 72, 91, 91, 97, 97, 108, 108, 113, 113, 120, 120, 127, 127, 142, 142, 145, 145, 158, 158, 177, 177, 185, 185, 204, 204, 205, 205, 235, 235, 239, 239, 250, 250, 260, 260, 281, 281, 287, 287, 340, 340, 353, 353, 356, 356, 364, 364, 397, 397, 432, 432, 452, 452, 477, 477, 493, 493, 509, 509, 519, 519, 542, 542, 598, 598, 629, 629], "q = (0, 0, 1/2)": [32, 32, 38, 38, 49, 49, 56, 56, 73, 73, 79, 79, 93, 93, 100, 100, 107, 107, 116, 116, 122, 122, 128, 128, 134, 134, 152, 152, 161, 161, 171, 171, 186, 186, 198, 198, 213, 213, 231, 231, 241, 241, 249, 249, 260, 260, 274, 274, 286, 286, 341, 341, 350, 350, 362, 362, 365, 365, 410, 410, 437, 437, 440, 440, 486, 486, 496, 496, 506, 506, 525, 525, 556, 556, 599, 599, 620, 620], "q = (1, 0, 0)": [34, 40, 40, 42, 54, 55, 61, 61, 69, 71, 73, 75, 87, 90, 93, 99, 104, 105, 106, 112, 118, 121, 124, 127, 135, 144, 148, 158, 160, 168, 171, 175, 175, 196, 196, 202, 214, 226, 228, 232, 235, 236, 241, 246, 265, 274, 275, 277, 285, 290, 342, 344, 348, 353, 357, 360, 361, 366, 405, 423, 428, 437, 437, 462, 463, 471, 492, 495, 499, 516, 520, 524, 538, 547, 593, 612, 621, 628], "q = (1/2, 1/2, 0)": [40, 51, 58, 62, 63, 67, 68, 71, 75, 77, 79, 85, 94, 94, 99, 106, 110, 111, 117, 119, 122, 128, 131, 134, 140, 145, 149, 153, 154, 158, 162, 163, 167, 182, 193, 196, 213, 214, 217, 220, 222, 236, 236, 239, 265, 271, 284, 292, 299, 303, 341, 350, 350, 352, 357, 362, 366, 370, 405, 406, 440, 443, 451, 454, 463, 468, 511, 513, 513, 514, 520, 524, 527, 555, 589, 592, 603, 609], "q = (1/2, 1/2, 1/2)": [44, 49, 56, 57, 64, 67, 72, 73, 77, 78, 80, 84, 90, 95, 96, 101, 108, 109, 117, 122, 127, 131, 134, 135, 140, 140, 149, 150, 155, 159, 160, 165, 171, 173, 199, 201, 207, 212, 216, 222, 222, 227, 249, 254, 256, 260, 283, 290, 302, 304, 345, 346, 348, 352, 360, 363, 367, 368, 405, 406, 442, 445, 447, 454, 464, 467, 510, 511, 514, 518, 519, 523, 539, 547, 590, 593, 602, 608]}, "dispersion_cm-1": {"(ζ, 0, 0)": {"ζ = 0": [0, 0, 0, 43, 44, 56, 61, 66, 67, 72, 75, 78, 95, 97, 100, 100, 105, 105, 112, 114, 115, 115, 132, 134, 138, 138, 141, 151, 156, 173, 174, 181, 184, 185, 188, 207, 216, 222, 227, 231, 235, 237, 240, 250, 267, 271, 276, 279, 283, 289, 340, 345, 347, 348, 358, 360, 362, 367, 400, 419, 428, 435, 435, 444, 462, 488, 495, 497, 499, 510, 520, 534, 548, 552, 588, 615, 618, 621], "ζ = 1/2*": [21, 22, 34, 43, 49, 58, 61, 62, 64, 69, 73, 79, 89, 90, 100, 102, 105, 106, 108, 110, 118, 121, 126, 131, 134, 142, 145, 154, 157, 172, 173, 177, 178, 192, 192, 205, 215, 223, 227, 231, 235, 238, 239, 248, 266, 272, 277, 277, 284, 289, 342, 343, 348, 351, 358, 359, 361, 367, 403, 420, 432, 433, 436, 447, 462, 485, 494, 495, 499, 516, 520, 524, 546, 547, 591, 613, 620, 625], "ζ = 1": [34, 40, 40, 42, 54, 55, 61, 61, 69, 71, 73, 75, 87, 90, 93, 99, 104, 105, 106, 112, 118, 121, 124, 127, 135, 144, 148, 158, 160, 168, 171, 175, 175, 196, 196, 202, 214, 226, 228, 232, 235, 236, 241, 246, 265, 274, 275, 277, 285, 290, 342, 344, 348, 353, 357, 360, 361, 366, 405, 423, 428, 437, 437, 462, 463, 471, 492, 495, 499, 516, 520, 524, 538, 547, 593, 612, 621, 628]}, "(0, ζ, 0)": {"ζ = 0": [0, 0, 0, 43, 44, 56, 61, 66, 67, 71, 75, 82, 90, 95, 97, 100, 105, 105, 109, 114, 115, 120, 132, 134, 138, 138, 140, 152, 156, 170, 173, 180, 184, 188, 191, 206, 216, 222, 227, 231, 235, 237, 241, 250, 259, 267, 276, 280, 287, 289, 337, 345, 348, 348, 352, 360, 367, 370, 394, 400, 425, 435, 444, 462, 464, 494, 495, 497, 498, 507, 520, 534, 550, 572, 595, 601, 615, 621], "ζ = 1/2*": [40, 47, 58, 62, 66, 68, 70, 71, 74, 75, 78, 84, 92, 97, 103, 106, 107, 109, 117, 120, 123, 125, 133, 136, 140, 144, 149, 151, 154, 159, 161, 164, 167, 182, 194, 195, 214, 214, 216, 220, 223, 236, 236, 239, 266, 270, 285, 291, 300, 303, 341, 350, 351, 352, 357, 362, 366, 370, 404, 406, 440, 443, 450, 456, 462, 468, 511, 512, 513, 517, 517, 524, 530, 555, 590, 591, 604, 609], "ζ = 1": [34, 40, 40, 42, 54, 55, 61, 61, 69, 71, 73, 75, 87, 90, 93, 99, 104, 105, 106, 112, 118, 121, 124, 127, 135, 144, 148, 158, 160, 168, 171, 175, 175, 196, 196, 202, 214, 226, 228, 232, 235, 236, 241, 246, 265, 274, 275, 277, 285, 290, 342, 344, 348, 353, 357, 360, 361, 366, 405, 423, 428, 437, 437, 462, 463, 471, 492, 495, 499, 516, 520, 524, 538, 547, 593, 612, 621, 628]}, "(0, 0, ζ)": {"ζ = 0": [0, 0, 0, 43, 44, 56, 64, 66, 67, 74, 75, 78, 95, 97, 100, 105, 105, 109, 112, 114, 115, 123, 132, 134, 138, 138, 141, 143, 156, 170, 173, 180, 184, 185, 188, 207, 216, 222, 227, 231, 236, 237, 240, 250, 259, 267, 276, 279, 280, 289, 340, 341, 345, 348, 360, 362, 364, 367, 400, 412, 428, 435, 444, 462, 478, 488, 495, 497, 499, 510, 520, 534, 552, 557, 588, 615, 615, 621], "ζ = 1/4*": [18, 19, 28, 44, 47, 54, 55, 66, 68, 75, 76, 77, 95, 97, 99, 103, 109, 109, 111, 111, 118, 127, 128, 131, 133, 139, 142, 151, 157, 167, 170, 179, 182, 187, 191, 206, 209, 222, 229, 230, 238, 239, 241, 253, 256, 266, 275, 277, 282, 288, 340, 341, 347, 350, 361, 362, 363, 367, 403, 412, 429, 436, 443, 453, 482, 487, 495, 497, 501, 510, 522, 530, 554, 557, 591, 608, 618, 621], "ζ = 1/2": [32, 32, 38, 38, 49, 49, 56, 56, 73, 73, 79, 79, 93, 93, 100, 100, 107, 107, 116, 116, 122, 122, 128, 128, 134, 134, 152, 152, 161, 161, 171, 171, 186, 186, 198, 198, 213, 213, 231, 231, 241, 241, 249, 249, 260, 260, 274, 274, 286, 286, 341, 341, 350, 350, 362, 362, 365, 365, 410, 410, 437, 437, 440, 440, 486, 486, 496, 496, 506, 506, 525, 525, 556, 556, 599, 599, 620, 620]}}, "density_of_states": {"bin_width_cm-1": 40, "percent_of_modes": [2, 12, 12, 12, 7, 9, 5, 4, 6, 4, 4, 6, 6, 4, 2, 3]}, "mean_frequency_cm-1": 263, "mean_frequency_by_element_cm-1": {"Sr": 110, "Te": 193, "F": 292}, "debye_temperature_of_the_mean_frequency_K": 504, "widest_gap_cm-1": 33, "branch_groups": [{"branches": 50, "range_cm-1": [0, 304], "kinetic_energy_percent": {"F": 70, "Te": 18, "Sr": 12}}, {"branches": 8, "range_cm-1": [337, 372], "kinetic_energy_percent": {"F": 89, "Te": 10}}, {"branches": 20, "range_cm-1": [394, 634], "kinetic_energy_percent": {"F": 90}}], "zero_point_energy_meV_per_atom": 48.9, "vibrational_free_energy_meV_per_atom": {"50 K": 48, "100 K": 45, "200 K": 30, "298 K": 6, "600 K": -107, "1000 K": -315}, "vibrational_entropy_J_per_K_mol_atoms": {"50 K": 3.3, "100 K": 9.2, "200 K": 19.5, "298 K": 27.4, "600 K": 43.3, "1000 K": 55.7}, "isochoric_heat_capacity_J_per_K_mol_atoms": {"50 K": 5.7, "100 K": 11.5, "200 K": 18.2, "298 K": 21.2, "600 K": 23.8, "1000 K": 24.5}, "isochoric_specific_heat_at_298_K_J_per_g_K": 0.516, "mean_on_site_force_constant_N_per_m": {"Sr": 78, "Te": 493, "F": 126}, "rms_displacement_along_one_axis_at_298_K_Å": null, "rms_displacement_along_one_axis_at_0_K_Å": null, "rms_displacement_by_axis_at_298_K_Å": null}, "structure": {"cell": {"a": 16.938, "b": 4.642, "c": 9.758, "beta": 110.91}, "sites": [["Sr", "4e", 0, 0.0509, 0.25], ["Te", "8f", 0.1578, 0.4648, 0.5598], ["F", "8f", 0.0587, 0.251, 0.5502], ["F", "8f", 0.0692, 0.4181, 0.8636], ["F", "8f", 0.1055, 0.2657, 0.1567], ["F", "8f", 0.1653, 0.1006, 0.4532], ["F", "8f", 0.2019, 0.2629, 0.7459]], "relaxed_in": "r²SCAN+rVV10", "starting_structure": "a calculated one from the Open Quantum Materials Database"}, "ground_state": {"method": "r²SCAN+rVV10", "program": "dft", "energy_above_hull_meV_per_atom": 0, "magnetic_order": "none"}, "notes_on_the_results": {"notes": ["No mode is imaginary at the wavevectors that were calculated. Between them the interpolation dips to 5i cm⁻¹ in a few modes, which is probably its own error.", "The zone's boundary is listed only where a wave doubles the cell. The softest mode there has 48% of its kinetic energy on Te, 38% on F and 14% on Sr. F moves furthest.", "The displacements are unsettled and may be far off, and the sums at 50 to 200 K are less sure than the rest, since they rest on the longest waves, which the interpolation makes too soft."]}, "run_times": {"this_property": ["r²SCAN+rVV10 single point, 179 runs: from 9 s (26 atoms, 48 k-points) to 35 s (52 atoms, 24 k-points) on 16 vCPUs, summing to 66 min.", "r²SCAN DFPT permittivity and Born charges with their ground state (26 atoms, 36 k-points, further k-points of its own for the field's response): 22 s on 16 vCPUs (AMD EPYC).", "phonopy, phonon spectrum and thermal properties from given force constants (26 atoms): 14 s on 4 vCPUs (AMD EPYC).", "phonopy, phonon density of states from given force constants (26 atoms): 7 s on 4 vCPUs (AMD EPYC).", "phonopy, phonon dispersion from given force constants (26 atoms): 3 s on 4 vCPUs (AMD EPYC).", "Together these used 18 vCPU-hours."]}}